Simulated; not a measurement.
{"formula": "GeS", "space_group": "Pnma", "property": "point defect", "of": {"defect": "Cl on S's site"}, "method": {"name": "r²SCAN+rVV10 supercell at one k-point, searched from several starting structures in PBEsol, corrected for its size, and set against HSE06's band edges", "program": "VASP 6.6.1, with our DFT code for the band edges and the permittivity, and pydefect 0.10.1 for the correction", "known_error": "Twenty donors' levels were 0.15 eV from measured ones on average, but the seven deeper than 0.1 eV were 0.4 off and the worst 1.4; formation energies were 0.5 eV off for Schottky and Frenkel pairs, nearly all in halides, and a like calculation of neutral oxygen vacancies was 0.8 eV off."}, "notes": ["Charges from +1 to −1 were calculated, in a supercell of 48 atoms whose images lie 9.6 Å apart. There, at one mean-value k-point, away from Γ, VASP relaxed nine defect structures with PBEsol, and then, with r²SCAN+rVV10, the best at each charge that the defect held. A relaxation stops, often at its first step in the second functional, once it is predicted to gain under 4 meV more in the first or 8 meV in the second, and that gain is counted. One that runs out of steps may have up to 50 meV left. The size correction (after Kumagai and Oba) uses a static permittivity of 16 to 20 by axis.", "Cl₂ is taken as no richer than at 1000 K and 1 bar, and all else is at 0 K.", "Only the nearest neighbours are listed, so longer bonds may be left out.", "The remaining notes are on the crystal's structure and ground state.", "The gap in r²SCAN+rVV10 is typically 20 to 30% too narrow, by our tests."], "values": {"host_band_gap_eV": 1.69, "stable_charges": [1, -1], "transition_levels": [{"charges": "+1/-1", "above_valence_band_eV": 1.35, "below_conduction_band_eV": 0.34}], "formation_energy_with_fermi_level_at_valence_band_top_eV": {"+1": 0.07, "-1": 2.77}, "formation_energy_with_fermi_level_in_mid_gap_eV": 0.92, "growth_for_these_energies": {"favours_the_defect": "most", "chemical_potentials_from_elements_at_0_K_eV": {"Cl": -1.44, "S": -0.6}, "in_equilibrium_with": ["the phases into which the crystal would decompose, in its place", "elemental Ge", "solid GeCl₄ from the Materials Project"]}}, "structure": {"cell": {"a": 10.573, "b": 3.605, "c": 4.424}, "sites": [["Ge", "4c", 0.1244, 0.25, 0.1302], ["S", "4c", 0.3476, 0.25, 0.9902]], "relaxed_in": "r²SCAN+rVV10", "starting_structure": "a measured one from the Crystallography Open Database"}, "ground_state": {"method": "r²SCAN+rVV10", "program": "our DFT code", "energy_above_hull_meV_per_atom": 20, "magnetic_order": "none"}, "notes_on_the_results": {"notes": ["Aligned by the mean electrostatic potential, HSE06's valence-band top lies 0.20 eV below r²SCAN+rVV10's, and its conduction-band bottom 0.21 eV above r²SCAN+rVV10's, whose gap is 1.28 eV with the supercell's settings. Unless it is said below, a deep level stays put while those edges move, so its depth changes by that edge's shift.", "The level (+1/−1) takes more than one electron at once (negative U), and there the charge 0 lies 0.31 eV higher by a hydrogen-like estimate.", "At a charge of +1, it has 2 Ge at 2.50 to 2.53 Å, where S had 3 Ge at 2.43 Å, and one Ge atom has moved 0.7 Å away from the defect's site. At a charge of −1, it has 2 Ge at 2.43 to 2.82 Å, where S had 3 Ge at 2.43 Å, and 2 Ge atoms have moved 0.6 to 0.7 Å away from the defect's site.", "These energies put the crystal 20 meV per atom above its competing phases of other formulas, which is within the functional's error, so it is taken as level with them, which narrows the chemical potentials' range or fixes them."]}, "run_times": {"this_property": ["Our DFT code, r²SCAN single point, 2 runs (8 atoms): 4 s (60 k-points) and 7 s (240 k-points) on 4 vCPUs (AMD EPYC).", "Our DFT code, r²SCAN single point with band energies, 3 runs (8 atoms): from 4 s (60 k-points, bands at 14 k-points) to 10 s (60 k-points, bands at 100 k-points) on 4 vCPUs (AMD EPYC), summing to 21 s.", "Our DFT code, HSE06 single point with band energies (8 atoms, 96 k-points, bands at 3 k-points): 56 s on 16 vCPUs (AMD EPYC).", "Our DFT code, r²SCAN DFPT Γ-point phonons, permittivity and Born charges with their ground state (8 atoms, 120 k-points, 576-point k-mesh for the density and further k-points of its own for the field's response): 55 s on 16 vCPUs (AMD EPYC).", "pydefect, finite-size charge corrections, 8 runs: 2 s each on 4 vCPUs (AMD EPYC), summing to 16 s.", "Its runs, timed or not, include those on the perfect crystal, and any on an element, but not those behind its hull of competing phases."]}}